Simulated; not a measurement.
{"formula": "Sr6Rh2Ag", "space_group": "P-31m", "property": "optical response and colour of a metal", "method": {"name": "r²SCAN", "program": "dft", "known_error": "In our tests on 21 metals, its reflectance near 633 nm missed the measured one by 4 percentage points in the median, but by 19 to 28 in copper, TiN and AuAl₂, and in an earlier test by 38 in VN."}, "notes": ["The spectrum is that of independent particles, without local fields or spin–orbit coupling. The free electrons' damping isn't calculated, but taken as 0.1 eV. The transitions between bands are smeared by 0.1 eV, and their lifetimes, which would smooth peaks and dips, are left out.", "A reflectance is a flat surface's at normal incidence, and the colour is that of its mirror reflection in daylight. They and ε are means over polarisations. The film is free-standing and has that mean ε, and the sunlight is AM1.5G. The sphere is far smaller than the wavelength, and a value for a range is a mean over photon energy.", "The lowest plasmon is taken as the first energy at which ε₁ rises through zero with an ε₂ under 2, or under 5 if that zero is sharp. The strongest peak of energy loss can lie far higher."], "structure": {"cell": {"a": 7.466, "c": 7.255}, "sites": [["Sr", "6k", 0.3493, 0, 0.2283], ["Rh", "2c", "1/3", "2/3", 0], ["Ag", "1b", 0, 0, 0.5]], "relaxed_in": "r²SCAN", "starting_structure": "a calculated one from the Alexandria database"}, "values": {"unscreened_plasma_energy_of_free_electrons_eV": 2.21, "least_unscreened_plasma_energy_over_polarisations_eV": 2.09, "polarisation_of_plasmon_and_onset": "none, as they are those of the mean ε", "lowest_plasmon_eV": 5.15, "interband_onset_eV": null, "reflectance_percent": {"450 nm": 48, "550 nm": 51, "633 nm": 52, "650 nm": 52}, "permittivity_at_633_nm": {"ε1": -3.9, "ε2": 10}, "interband_ε2": {"0.5 eV": 34, "0.75 eV": 32, "1 eV": 32, "1.25 eV": 19, "1.5 eV": 15, "2 eV": 9.7, "3 eV": 4.8, "5 eV": 1.8}, "plasmonic_quality_−ε1/ε2_at_633_nm": 0.39, "colour_CIELAB": {"L*": 77, "a*": -1, "b*": 3, "C*": 3}, "sunlight_absorbed_by_an_opaque_piece_percent": 45, "daylight_through_a_10_nm_film_percent": 45, "width_of_hyperbolic_range_eV": 0.0, "absorption_of_a_small_sphere_in_water_um2_per_um3": {"400 to 700 nm": 40, "700 to 1350 nm": 8.4}, "mean_interband_ε2_from_800_to_2500_nm": 26}, "ground_state": {"method": "r²SCAN", "program": "dft", "energy_above_hull_meV_per_atom": 54, "magnetic_order": "none"}, "notes_on_the_results": {"notes": ["The free electrons' plasma energy is 2.21 eV (2.3 across c and 2.1 along c). The mean ε₁ first rises through zero at 0.58 eV, but with an ε₂ of 32 that is too damped to count as a plasmon. The lowest zero that is sharp, or has little loss, is the plasmon at 5.15 eV. By axis, the lowest plasmons are: 5.12 eV (a zero at 0.58 eV is too damped) across c and 5.20 eV (a zero at 0.58 eV is too damped) along c.", "Up to 8 eV, the mean ε₂ of the transitions between bands has a local peak of 2.5 at 6.2 eV. It is already over 1 at 0.3 eV, the lowest energy that is looked at, so no onset is given. A clear window, in which it stays under 1 just above the plasmon, is looked for only where the plasmon lies under 5 eV.", "Between 0.5 and 5 eV, a small sphere of it in water absorbs with its most prominent peak at 4.00 eV, where its cross-section for each volume is 97 μm² per μm³ and ε is −1.8 + 2.6i for the polarisation that absorbs most. The sphere's plasmon needs ε₁ near −3.5 and a small ε₂.", "From 6.45 eV to 7.19 eV, ε₁ is negative for one polarisation and positive for another, and that is the widest of several such stretches. But to count as hyperbolic it has to be larger in size than ε₂ in both, and no such range is 0.05 eV wide. Within that stretch it comes nearest at 6.66 eV, where ε is 0.33 + 2.0i across c and −0.38 + 2.3i along c."]}, "run_times": {"this_property": ["r²SCAN single point with independent-particle optics (9 atoms, 6×6×6 k-mesh, 189 bands, k·p interpolation between the k-points): 2.5 min on 4 vCPUs (AMD EPYC)."]}}